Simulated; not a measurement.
{"formula": "C8H8Br2", "space_group": "P2_1/c", "property": "phonon spectrum", "method": {"name": "harmonic phonons by finite displacements in r²SCAN+rVV10", "program": "The DFT code for the forces and phonopy 4.13 for the interpolation, with our own scripts for the force constants and sums", "known_error": "In our tests of r²SCAN on insulators without moments, the highest optical frequency at Γ, without any longitudinal shift, was typically 1.3% from the measured one (91 crystals) and the entropy at 298 K 1.2% (62), with nine in ten within about 6 and 4%, but one soft polar mode was 30% too low."}, "notes": ["The force constants are from frozen waves at 8 distinct wavevectors, on a superlattice that is at least 12 Å across.", "The LO–TO splitting is from Born charges and ε∞ found by perturbation theory with r²SCAN.", "The sums over the modes are given whether or not the crystal survives to each temperature, and leave out anharmonicity and thermal expansion.", "The low modes, which move whole molecules or free atoms against one another, weren't tested against measurement.", "An instability between the calculated wavevectors could be missed, as could a weak one to a uniform strain.", "The Debye temperature is that of a Debye spectrum with the same mean frequency, and can lie far from the usual one, which rests on the sound waves.", "The dispersion's lines are in the reciprocal axes of the conventional cell, and run from Γ up to the wave that doubles the primitive cell. A point with * is interpolated, which is least sure for the lowest branches, and can make a real mode imaginary. At ζ = 0 the longitudinal modes have their shift for that direction. Only the lowest and the highest modes are listed, and … stands for the rest.", "Wavevectors q are in the reciprocal axes of the conventional cell.", "The remaining notes are on the crystal's structure and ground state.", "In a crystal of molecules, the gap in r²SCAN+rVV10 was typically 35 to 45% narrower than by G₀W₀ in our tests."], "caution": "Some of these results are doubtful; see the notes after them.", "values": {"has_imaginary_modes": false, "highest_frequency_cm-1": 3174, "optical_frequencies_at_gamma_cm-1": [44, 46, 52, 54, 58, 62, 65, 103, 111, 124, 132, 170, 182, 188, 188, 211, 214, 215, 216, 217, 217, 222, 223, 245, 253, 279, 280, 350, 350, 445, 445, 451, 453, 471, 472, 504, 505, 586, 587, 699, 702, 705, 706, 763, 764, 890, 893, 896, 896, 910, 914, 994, 996, 1039, 1039, 1046, 1047, 1047, 1048, 1060, 1065, 1209, 1210, 1241, 1242, 1277, 1278, 1331, 1331, 1370, 1370, 1392, 1393, 1400, 1400, 1456, 1456, 1457, 1459, 1460, 1462, 1475, 1476, 1491, 1493, 1556, 1559, 1615, 1616, 3015, 3016, 3016, 3017, 3077, 3078, 3078, 3078, 3114, 3114, 3116, 3116, 3171, 3172, 3174, 3174], "frequencies_at_zone_boundary_cm-1": {"q = (1/2, 0, 0)": [26, 44, 47, 48, 54, 55, 56, 60, 64, 68, 86, 95, 121, 127, 168, 174, 186, 187, 205, 207, 216, 217, 220, 221, 222, 226, 244, 255, 278, 279, 349, 350, 444, 446, 457, 457, 471, 471, 505, 507, 587, 588, 699, 701, 704, 705, 764, 768, 886, 886, 898, 902, 911, 914, 997, 997, 1037, 1037, 1041, 1042, 1052, 1053, 1060, 1061, 1211, 1211, 1240, 1242, 1278, 1279, 1331, 1331, 1368, 1370, 1393, 1395, 1400, 1406, 1450, 1453, 1459, 1459, 1463, 1465, 1478, 1478, 1492, 1493, 1556, 1558, 1616, 1617, 3016, 3016, 3016, 3016, 3078, 3078, 3078, 3078, 3114, 3114, 3116, 3116, 3172, 3173, 3173, 3173], "q = (0, 0, 1/2)": [30, 30, 38, 38, 52, 52, 57, 57, 58, 58, 112, 112, 116, 116, 179, 179, 192, 192, 211, 211, 217, 217, 221, 221, 224, 224, 245, 245, 280, 280, 350, 350, 446, 446, 452, 452, 468, 468, 504, 504, 587, 587, 702, 702, 705, 705, 766, 766, 891, 891, 897, 897, 912, 912, 1004, 1004, 1031, 1031, 1042, 1042, 1051, 1051, 1063, 1063, 1211, 1211, 1240, 1240, 1278, 1278, 1332, 1332, 1369, 1369, 1392, 1392, 1402, 1402, 1454, 1454, 1456, 1456, 1463, 1463, 1482, 1482, 1493, 1493, 1555, 1555, 1616, 1616, 3016, 3016, 3016, 3016, 3077, 3077, 3078, 3078, 3114, 3114, 3116, 3116, 3172, 3172, 3174, 3174], "q = (0, 1/2, 0)": [30, 30, 35, 35, 45, 45, 53, 53, 61, 61, 105, 105, 129, 129, 176, 176, 188, 188, 212, 212, 216, 216, 219, 219, 224, 224, 249, 249, 280, 280, 350, 350, 445, 445, 452, 452, 472, 472, 505, 505, 586, 586, 701, 701, 705, 705, 764, 764, 891, 891, 897, 897, 912, 912, 996, 996, 1039, 1039, 1046, 1046, 1048, 1048, 1065, 1065, 1210, 1210, 1242, 1242, 1278, 1278, 1331, 1331, 1370, 1370, 1392, 1392, 1400, 1400, 1456, 1456, 1458, 1458, 1461, 1461, 1476, 1476, 1492, 1492, 1557, 1557, 1615, 1615, 3016, 3016, 3017, 3017, 3077, 3077, 3078, 3078, 3114, 3114, 3116, 3116, 3172, 3172, 3174, 3174], "q = (1/2, 1/2, 0)": [36, 36, 50, 50, 51, 51, 61, 61, 64, 64, 94, 94, 123, 123, 171, 171, 186, 186, 208, 208, 215, 215, 220, 220, 225, 225, 250, 250, 279, 279, 350, 350, 445, 445, 457, 457, 471, 471, 506, 506, 587, 587, 701, 701, 704, 704, 766, 766, 886, 886, 900, 900, 913, 913, 997, 997, 1037, 1037, 1041, 1041, 1053, 1053, 1061, 1061, 1211, 1211, 1241, 1241, 1279, 1279, 1331, 1331, 1369, 1369, 1394, 1394, 1404, 1404, 1451, 1451, 1459, 1459, 1464, 1464, 1479, 1479, 1493, 1493, 1557, 1557, 1617, 1617, 3016, 3016, 3016, 3016, 3078, 3078, 3078, 3078, 3114, 3114, 3116, 3116, 3172, 3172, 3173, 3173], "q = (1/2, 0, 1/2)": [36, 36, 43, 43, 54, 54, 56, 56, 67, 67, 108, 108, 116, 116, 173, 173, 180, 180, 212, 212, 215, 215, 218, 218, 224, 224, 252, 252, 281, 281, 350, 350, 444, 444, 456, 456, 468, 468, 507, 507, 587, 587, 701, 701, 703, 703, 766, 766, 887, 887, 900, 900, 912, 912, 1003, 1003, 1032, 1032, 1044, 1044, 1050, 1050, 1063, 1063, 1211, 1211, 1242, 1242, 1278, 1278, 1331, 1331, 1369, 1369, 1394, 1394, 1400, 1400, 1454, 1454, 1458, 1458, 1460, 1460, 1481, 1481, 1492, 1492, 1556, 1556, 1616, 1616, 3016, 3016, 3016, 3016, 3078, 3078, 3078, 3078, 3114, 3114, 3116, 3116, 3173, 3173, 3173, 3173], "q = (0, 1/2, 1/2)": [37, 37, 37, 37, 46, 46, 48, 48, 64, 64, 114, 114, 117, 117, 179, 179, 192, 192, 210, 210, 217, 217, 221, 221, 223, 223, 245, 245, 279, 279, 350, 350, 446, 446, 452, 452, 468, 468, 504, 504, 587, 587, 702, 702, 705, 705, 766, 766, 891, 891, 897, 897, 913, 913, 1003, 1003, 1031, 1031, 1042, 1042, 1051, 1051, 1062, 1062, 1211, 1211, 1241, 1241, 1278, 1278, 1332, 1332, 1369, 1369, 1393, 1393, 1402, 1402, 1454, 1454, 1456, 1456, 1464, 1464, 1481, 1481, 1493, 1493, 1555, 1555, 1616, 1616, 3016, 3016, 3016, 3016, 3077, 3077, 3078, 3078, 3114, 3114, 3116, 3116, 3171, 3171, 3174, 3174], "q = (1/2, 1/2, 1/2)": [38, 38, 46, 46, 50, 50, 54, 54, 69, 69, 112, 112, 113, 113, 173, 173, 181, 181, 211, 211, 217, 217, 217, 217, 224, 224, 252, 252, 281, 281, 350, 350, 444, 444, 457, 457, 468, 468, 507, 507, 587, 587, 700, 700, 703, 703, 766, 766, 887, 887, 900, 900, 912, 912, 1003, 1003, 1032, 1032, 1044, 1044, 1050, 1050, 1063, 1063, 1211, 1211, 1242, 1242, 1278, 1278, 1331, 1331, 1369, 1369, 1394, 1394, 1400, 1400, 1454, 1454, 1458, 1458, 1460, 1460, 1481, 1481, 1492, 1492, 1556, 1556, 1616, 1616, 3016, 3016, 3016, 3016, 3078, 3078, 3078, 3078, 3114, 3114, 3116, 3116, 3172, 3172, 3173, 3173]}, "dispersion_cm-1": {"(ζ, 0, 0)": {"ζ = 0": [0, 0, 0, 44, 46, 52, 54, 58, 62, 65, 103, 111, 124, 132, 170, 183, 188, "…", 3116, 3172, 3172, 3174, 3174], "ζ = 1/4*": [27, 36, 41, 43, 47, 48, 54, 61, 62, 66, 99, 105, 123, 130, 176, "…", 3114, 3116, 3116, 3172, 3172, 3174, 3174], "ζ = 1/2": [26, 44, 47, 48, 54, 55, 56, 60, 64, 68, 86, 95, 121, 127, 168, "…", 3116, 3116, 3172, 3173, 3173, 3173]}, "(0, ζ, 0)": {"ζ = 0": [0, 0, 0, 44, 46, 52, 54, 58, 61, 65, 103, 111, 124, 132, 170, 182, 188, "…", 3116, 3171, 3172, 3174, 3174], "ζ = 1/4*": [16, 21, 22, 42, 46, 49, 52, 57, 61, 63, 103, 108, 126, 131, 172, "…", 3116, 3172, 3172, 3174, 3174], "ζ = 1/2": [30, 30, 35, 35, 45, 45, 53, 53, 61, 61, 105, 105, 129, 129, 176, 176, 188, 188, 212, 212, 216, 216, 219, 219, 224, 224, 249, 249, 280, 280, "…", 3078, 3078, 3114, 3114, 3116, 3116, 3172, 3172, 3174, 3174]}, "(0, 0, ζ)": {"ζ = 0": [0, 0, 0, 44, 46, 52, 54, 58, 62, 65, 103, 111, 124, 132, 170, 182, 188, "…", 3116, 3171, 3172, 3174, 3174], "ζ = 1/4*": [22, 34, 34, 41, 42, 48, 49, 57, 63, 63, 105, 110, 122, 127, 173, "…", 3116, 3171, 3172, 3174, 3174], "ζ = 1/2": [30, 30, 38, 38, 52, 52, 57, 57, 58, 58, 112, 112, 116, 116, 179, 179, 192, 192, 211, 211, 217, 217, 221, 221, 223, 223, 245, 245, 279, 279, "…", 3078, 3078, 3114, 3114, 3116, 3116, 3171, 3171, 3174, 3174]}}, "density_of_states": {"bin_width_cm-1": 200, "percent_of_modes": [17, 13, 9, 6, 7, 8, 11, 13, 2, 0, 0, 0, 0, 0, 0, 15]}, "mean_frequency_cm-1": 1104, "mean_frequency_by_element_cm-1": {"C": 824, "H": 1630, "Br": 119}, "debye_temperature_of_the_mean_frequency_K": 2118, "widest_gap_cm-1": 1398, "branch_groups": [{"branches": 10, "range_cm-1": [0, 70], "kinetic_energy_percent": {"Br": 76, "C": 21}}, {"branches": 4, "range_cm-1": [86, 132], "kinetic_energy_percent": {"C": 77, "H": 14}}, {"branches": 4, "range_cm-1": [168, 192], "kinetic_energy_percent": {"C": 65, "Br": 18, "H": 17}}, {"branches": 8, "range_cm-1": [205, 226], "kinetic_energy_percent": {"H": 53, "Br": 29, "C": 19}}, {"branches": 2, "range_cm-1": [242, 255], "kinetic_energy_percent": {"C": 76, "H": 21}}, {"branches": 2, "range_cm-1": [278, 281], "kinetic_energy_percent": {"C": 56, "H": 28, "Br": 17}}, {"branches": 2, "range_cm-1": [349, 351], "kinetic_energy_percent": {"C": 83, "H": 16}}, {"branches": 4, "range_cm-1": [444, 457], "kinetic_energy_percent": {"C": 69, "H": 20, "Br": 11}}, {"branches": 2, "range_cm-1": [468, 472], "kinetic_energy_percent": {"C": 83, "H": 16}}, {"branches": 2, "range_cm-1": [504, 507], "kinetic_energy_percent": {"C": 76, "H": 23}}, {"branches": 2, "range_cm-1": [586, 588], "kinetic_energy_percent": {"C": 86, "H": 14}}, {"branches": 4, "range_cm-1": [699, 706], "kinetic_energy_percent": {"C": 87, "H": 12}}, {"branches": 2, "range_cm-1": [763, 768], "kinetic_energy_percent": {"C": 84, "H": 15}}, {"branches": 4, "range_cm-1": [886, 902], "kinetic_energy_percent": {"H": 75, "C": 25}}, {"branches": 2, "range_cm-1": [910, 914], "kinetic_energy_percent": {"C": 92}}, {"branches": 2, "range_cm-1": [994, 1004], "kinetic_energy_percent": {"H": 65, "C": 35}}, {"branches": 6, "range_cm-1": [1031, 1053], "kinetic_energy_percent": {"H": 66, "C": 34}}, {"branches": 2, "range_cm-1": [1060, 1069], "kinetic_energy_percent": {"C": 76, "H": 24}}, {"branches": 2, "range_cm-1": [1209, 1212], "kinetic_energy_percent": {"H": 50, "C": 50}}, {"branches": 2, "range_cm-1": [1240, 1242], "kinetic_energy_percent": {"C": 94}}, {"branches": 2, "range_cm-1": [1277, 1279], "kinetic_energy_percent": {"H": 80, "C": 20}}, {"branches": 2, "range_cm-1": [1331, 1332], "kinetic_energy_percent": {"C": 90, "H": 10}}, {"branches": 2, "range_cm-1": [1368, 1371], "kinetic_energy_percent": {"C": 84, "H": 16}}, {"branches": 4, "range_cm-1": [1392, 1406], "kinetic_energy_percent": {"H": 79, "C": 21}}, {"branches": 6, "range_cm-1": [1450, 1465], "kinetic_energy_percent": {"H": 93}}, {"branches": 2, "range_cm-1": [1475, 1484], "kinetic_energy_percent": {"H": 83, "C": 17}}, {"branches": 2, "range_cm-1": [1491, 1495], "kinetic_energy_percent": {"C": 68, "H": 32}}, {"branches": 2, "range_cm-1": [1554, 1559], "kinetic_energy_percent": {"C": 86, "H": 14}}, {"branches": 2, "range_cm-1": [1615, 1617], "kinetic_energy_percent": {"C": 95}}, {"branches": 4, "range_cm-1": [3015, 3017], "kinetic_energy_percent": {"H": 97}}, {"branches": 4, "range_cm-1": [3077, 3078], "kinetic_energy_percent": {"H": 91}}, {"branches": 4, "range_cm-1": [3114, 3116], "kinetic_energy_percent": {"H": 91}}, {"branches": 4, "range_cm-1": [3171, 3174], "kinetic_energy_percent": {"H": 92}}], "zero_point_energy_meV_per_atom": 205.3, "vibrational_free_energy_meV_per_atom": {"50 K": 205, "100 K": 203, "200 K": 196, "298 K": 185, "600 K": 132, "1000 K": 23}, "vibrational_entropy_J_per_K_mol_atoms": {"50 K": 2.1, "100 K": 4.6, "200 K": 8.9, "298 K": 12.5, "600 K": 21.4, "1000 K": 30.4}, "isochoric_heat_capacity_J_per_K_mol_atoms": {"50 K": 2.7, "100 K": 4.9, "200 K": 7.7, "298 K": 10.0, "600 K": 15.6, "1000 K": 19.5}, "isochoric_specific_heat_at_298_K_J_per_g_K": 0.685, "mean_on_site_force_constant_N_per_m": {"C": 743, "H": 224, "Br": 131}, "rms_displacement_along_one_axis_at_298_K_Å": {"C": 0.16, "H": 0.248, "Br": 0.186}, "rms_displacement_along_one_axis_at_0_K_Å": {"C": 0.067, "H": 0.153, "Br": 0.058}, "rms_displacement_by_axis_at_298_K_Å": {"C": {"a": 0.153, "b": 0.168, "c": 0.165}, "H": {"a": 0.232, "b": 0.27, "c": 0.267}, "Br": {"a": 0.182, "b": 0.181, "c": 0.182}}}, "structure": {"cell": {"a": 6.159, "b": 10.403, "c": 8.18, "beta": 130.09}, "sites": [["C", "4e", 0.0689, 0.0953, 0.1409], ["C", "4e", 0.2132, 0.5616, 0.518], ["C", "4e", 0.2907, 0.0355, 0.1647], ["C", "4e", 0.4049, 0.5724, 0.1666], ["H", "4e", 0.2671, 0.5085, 0.1693], ["H", "4e", 0.3778, 0.6117, 0.5307], ["H", "4e", 0.3414, 0.5692, 0.0074], ["H", "4e", 0.3678, 0.671, 0.1901], ["Br", "4e", 0.1494, 0.2303, 0.33]], "relaxed_in": "r²SCAN+rVV10", "starting_structure": "a measured one from the Crystallography Open Database"}, "ground_state": {"method": "r²SCAN+rVV10", "program": "dft", "energy_above_hull_meV_per_atom": 111, "magnetic_order": "none"}, "notes_on_the_results": {"notes": ["The optical frequencies at Γ are without the shift of the longitudinal modes, which takes none above the highest.", "The zone's boundary is listed only where a wave doubles the cell. The softest mode there has 85% of its kinetic energy on Br and 12% on C.", "The displacements are rough, since they rest on long waves that slide layers, chains or molecules past one another."]}, "run_times": {"this_property": ["r²SCAN+rVV10 single point, 246 runs: from 6 s (36 atoms, 32 k-points) to 78 s (72 atoms, 16 k-points) on 16 vCPUs (Intel Xeon), summing to 75 min.", "r²SCAN DFPT permittivity and Born charges with their ground state (36 atoms, 36 k-points, further k-points of its own for the field's response): 31 s on 16 vCPUs (Intel Xeon).", "phonopy, phonon spectrum and thermal properties from given force constants (36 atoms): 11 s on 4 vCPUs (AMD EPYC).", "phonopy, phonon density of states from given force constants (36 atoms): 5 s on 4 vCPUs (AMD EPYC).", "phonopy, phonon dispersion from given force constants (36 atoms): 2 s on 4 vCPUs (AMD EPYC).", "Together these used 20 vCPU-hours."]}}